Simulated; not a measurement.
{"series": "Joins of Cu(111) and Co(0001)", "what_changes": "the share of the two first planes' atoms that have changed places", "about": "These values are gathered from the members' own records, and the series may have further members that aren't given here. A pair of members is compared in the methods that have both. The methods disagree on it if two put it in opposite orders, each by more than any stated margin, and it's otherwise too close to tell if one is within that margin. Signs are counted likewise. A percentage is null where the mean size is within the margin. Agreement between methods doesn't show that they're right.", "quantities": [{"quantity": "the specific resistance at 300 K, in fΩ m²", "methods_and_checks": ["Landauer transmission at zero bias between perfect leads, by plane-wave DFT, with every method on one structure. The value is 1/G − (1/G₁ + 1/G₂)/2, where G₁ and G₂ are the ballistic conductances of the two leads alone. In a magnet each spin's resistance is found alone, and the two are combined in parallel. This method missed its lab check. On sharp joins of 27 pairs of elemental metals, the main method differed from the resistances measured in cold, mostly sputtered multilayers by a factor of 1.8 on average, with 16 too high, and several off by over threefold. A magnet counted by a quarter of the sum of its two spins' resistances. Without the 4 pairs that mix most in those samples the mean factor was 1.6. Where two pairs' measurements differ by over 75%, it ordered them rightly 83% of the time. Through a layer of h-BN it was many orders of magnitude under the one measurement, whose transferred sheet may not have been in clean contact. We found no usable measurement for a conducting liner, a residue or a compound's join."], "members": [{"member": "none"}, {"member": "about 25%"}, {"member": "about 50%"}]}, {"quantity": "the work of adhesion (the least, where several interfaces were parted), in J/m²", "methods_and_checks": ["Plane-wave DFT, at 0 K, with the other methods as single points. Works of adhesion missed our lab check, on 12 similar pairs, nearly all with Cu. Clean cells at 0 K differed from the measurements, most of which were made hot, by 99% of their size on average (10 too high)."], "members": [{"member": "none"}, {"member": "about 25%"}, {"member": "about 50%"}]}]}